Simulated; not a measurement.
{"property": "migration barrier of a dopant or an impurity", "host": "Y3Al5O12", "host_structure": "garnet", "guest": "Mg", "defect": "interstitial Mg", "charge": 2, "unpaired_electrons": 0, "choice_of_charge": "Only this charge was tried. It needn't be the stable one at a given Fermi level.", "definition": "The highest point of the lowest path that was found on which the guest can travel without end in at least one direction, counted from the defect's lowest form (a form is a relaxed local minimum), at a fixed charge and spin. As for diffusion in equilibrium, the path needn't pass through that form, though a guest that starts there has to get out of it first. The guest may take a host atom's site while that atom stays beside it (within 3.3 Å for the lowest form, unless the path has a lower one, and about 4.7 Å on the way, or 0.3 Å more in the larger cell). It leaves out the energy to form the defect, and any trapping at others.", "method": "Plane-wave PAW DFT in our DFT code, on the host's r²SCAN lattice, with the supercell fixed and all atoms free. Forms were relaxed from many starts and joined by climbing-image elastic bands, in r²SCAN at 420 eV, in 80 sites with one mean-value k-point. The search then went on from its low forms and hops in 320 sites with the Γ point. In all it took 136 relaxations and 92 bands in r²SCAN. r²SCAN's barrier is from single points on the deciding structures, at 520 eV with one mean-value k-point. HSE06's adds to each of those the change from r²SCAN to HSE06 in the 80-site cell, where both relaxed the forms and the bands. HSE06 had no search of its own. The barrier has no spin polarisation. Single points at 420 eV, with the searches' k-points, then tested the lowest form and the highest saddle against r²SCAN's triplet and, if that lay under 2.5 eV above, against a start with opposite spins. Warnings about magnetism can come from those. A charged cell has a uniform background, and no correction, which would nearly cancel in a barrier. There is no zero-point, thermal, spin–orbit or added dispersion term.", "known_errors": "Against measured barriers of interstitials, r²SCAN missed 13 in covalent semiconductors, mostly silicon, by 0.11 eV on average (at worst 0.75 too low); 5 of H, Li and He in TiO₂, SnO₂ and In₂O₃ by 0.42 eV on average (at worst 1.15 too low); and 10 loosely measured ones, most in nitrides, by 0.43 eV on average (at worst 1.15 too low). HSE06 did about as well. None was of a halogen or in HfO₂, ZrO₂ or Al₂O₃, and a measured barrier can include trapping or be along a harder direction. The search can miss a lower form or path. A second one, with other random starts and twice the effort, moved 3 of 97 barriers by over 0.1 eV. VASP, on the same structures, came within 0.02 eV of 18 r²SCAN barriers of closed-shell defects in hosts with a gap, on average, and 0.11 at worst.", "migration_barrier_eV": {"r2SCAN": 0.94, "HSE06": 0.94}, "r2SCAN_barrier_is_for_travel": "in all three dimensions", "directions": {"about": "These are r²SCAN's as relaxed, and those by extent count from form A. Directions and planes are in the conventional cell, and stand for their equivalents, which together may span more dimensions than one path does. All but the lowest had a lighter search, and so are upper bounds.", "r2SCAN_barriers_by_extent_of_travel_eV": {"in all three dimensions": 0.94}}, "path": {"about": "Structures and energies here are r²SCAN's as relaxed, before the final single points, and energies count from form A. A letter stands for all of a form's copies by symmetry, and a hop may be taken either way. Up to five of the lowest forms are listed, with those on the path. Other atoms than those named may lie well off their sites.", "forms": {"A": {"r2SCAN_energy_eV": 0.0, "is": "Mg between the sites, with a displaced Al atom 2.6 Å from it. Nearest to the guest are 4 O at 1.84 to 2.04 Å."}, "B": {"r2SCAN_energy_eV": 0.41, "is": "Mg 0.4 Å from a site of Al, with a displaced Al atom 2.5 Å from it. Nearest to the guest are 3 O at 1.88 to 1.96 Å and 2 O at 2.16 Å."}, "C": {"r2SCAN_energy_eV": 0.5, "is": "Mg between the sites. Nearest to the guest are 5 O at 1.89 to 2.13 Å."}, "D": {"r2SCAN_energy_eV": 0.52, "is": "Mg between the sites. Nearest to the guest are 4 O at 1.81 to 2.10 Å."}, "E": {"r2SCAN_energy_eV": 0.52, "is": "Mg between the sites. Nearest to the guest are 6 O at 1.91 to 2.10 Å and 2 Al at 2.25 Å."}}, "hops": [{"hop": 1, "between": ["E", "A"], "largest_moves": "Al by 1.0 Å and Mg by 0.5 Å", "r2SCAN_energies_along_it_eV": [0.52, 0.68, 0.33, 0.04, 0.0]}, {"hop": 2, "between": ["E", "C"], "largest_moves": "Al by 1.2 Å", "r2SCAN_energies_along_it_eV": [0.52, 0.69, 0.94, 0.69, 0.5], "is_the_highest": true}, {"hop": 3, "between": ["C", "A"], "largest_moves": "Mg by 2.0 Å", "r2SCAN_energies_along_it_eV": [0.5, 0.69, 0.55, 0.52, 0.17, 0.0]}], "a_sequence_of_hops_that_repeats": [1, 2, 3, 1, 2, 3], "at_the_highest_saddle": "Nearest to the guest are 6 O at 1.89 to 2.19 Å and 2 Al at 2.31 to 2.35 Å."}, "r2SCAN_as_relaxed_by_sites_in_the_supercell_eV": {"80": 0.89, "320": 0.94, "80, for the larger cell's form and saddle": 0.89}, "structures": {"about": "The cells are the host's r²SCAN ones. The atoms are those within 4.5 Å of the guest, in Å from it, as r²SCAN relaxed them. The saddle needn't lie beside the lowest form.", "space_group": "Ia-3d (230)", "conventional_cell_ang": [[12.009, 0.0, 0.0], [0.0, 12.009, 0.0], [0.0, 0.0, 12.009]], "supercell_ang": [[12.009, 12.009, 0.0], [12.009, -12.009, 0.0], [-12.009, 0.0, -12.009]], "lowest_form": ["Mg 0.00 0.00 0.00", "O -0.15 1.82 -0.21", "O 1.79 -0.69 0.62", "O -0.40 -0.70 1.85", "O -1.86 -0.55 -0.63", "O 0.21 0.10 -2.32", "Al -0.91 -1.22 -2.01", "Al 1.27 -0.01 2.26", "O 0.26 -2.29 -1.24", "Al 0.58 2.04 -1.92", "Al -2.45 -1.11 1.15", "Y 0.62 -2.72 1.14", "O 2.36 1.31 -1.51", "Y 2.15 -1.12 -1.98", "O 1.32 1.70 2.36", "Y -2.42 2.07 -0.41", "O -2.93 0.70 1.45", "O -1.77 -2.86 0.79", "Y 0.60 3.41 1.09", "O -1.21 2.61 -2.34", "Al 3.63 -1.11 1.06", "O -1.82 3.18 1.52", "Al -2.37 1.92 2.61", "Al 3.58 1.92 -0.38", "O 1.00 3.78 -1.34", "O -2.08 -1.73 -3.14", "O -1.16 1.35 3.76", "O 2.99 -0.54 2.87", "O 4.17 0.71 0.80", "O -2.76 -1.67 2.91", "O 3.96 -1.67 -0.70", "O 0.99 -2.38 3.52", "O 3.01 -2.89 1.46", "Y -0.94 -1.14 4.17", "O -3.59 1.29 -2.24", "O 3.02 3.18 0.72", "O -4.18 -1.44 0.50", "Y -3.91 -1.07 -1.88", "O 0.99 0.08 4.37", "O 1.19 2.27 -3.69"], "highest_saddle": ["Mg 0.00 0.00 0.00", "O 0.15 -1.79 0.60", "O -1.68 0.33 0.99", "O 1.93 0.29 -0.47", "O -0.20 -0.39 -2.03", "O 0.66 0.54 1.97", "O -0.21 1.95 -0.97", "Al 0.97 0.96 -1.86", "Al -0.32 -0.90 2.14", "Y -0.68 2.36 1.54", "Y -2.17 0.87 -1.72", "Al -0.64 -2.28 -1.72", "Al 2.46 0.87 1.44", "O -2.33 -1.61 -1.22", "O 1.83 2.62 1.06", "Y 2.46 -2.29 -0.08", "O 1.16 -2.76 -1.91", "O 2.99 -0.97 1.72", "O -1.41 -2.03 2.79", "Al -3.54 0.73 1.44", "O 2.15 1.50 -2.93", "Y -0.63 -3.76 1.44", "O 0.97 -1.51 3.69", "O -3.91 1.35 -0.38", "Al -0.58 3.82 -1.58", "Al -3.56 -2.21 -0.08", "O -0.95 -3.97 -0.98", "O -1.18 4.15 0.21", "Y 3.94 0.80 -1.60", "Al 2.39 -2.20 2.86", "O -2.99 2.57 1.79", "O 1.86 -3.48 1.79", "O 3.61 -1.59 -1.94", "O -4.17 -1.02 1.06", "O 4.20 1.17 0.79", "O -2.37 3.19 -1.96", "O -1.19 -2.55 -3.44", "O -0.98 2.02 3.85", "Al 2.39 -2.18 -3.08", "O 2.78 1.42 3.23"]}, "warnings_in_any_run_including_those_set_aside": {"cutoff_below_recommended": "The cutoff of 420 eV is below the recommended 500 eV.", "changed_orbitals": "An atom's p, d or f electrons moved to other orbitals or atoms between two SCF runs.", "neb_end_point": "The first end point is at least 0.755 eV higher than another geometry on the same side of the energy maximum, so the barrier from this end point is underestimated.", "lost_moment": "An atom or the cell lost its initial magnetic moment."}, "run_times": ["a first look at one charge, with several r²SCAN relaxations side by side, in our DFT code (81 atoms): 93 s on 16 vCPUs (AMD EPYC).", "a stretch of the search, which is many r²SCAN relaxations and elastic bands, in our DFT code, 3 runs (81 to 321 atoms): 159 to 6,075 s each on 16 vCPUs (AMD EPYC).", "r²SCAN single point, in our DFT code, 2 runs (81 atoms): 15 s each on 16 vCPUs (AMD EPYC).", "r²SCAN single point, at the higher cutoff and on the finer mesh, in our DFT code, 6 runs (321 atoms): 70 to 130 s each on 16 vCPUs (AMD EPYC, Intel Xeon).", "relaxations in r²SCAN and then in HSE06, in our DFT code (81 atoms): 56 s on 16 vCPUs (AMD EPYC).", "elastic bands in r²SCAN and then in HSE06, with their ends' relaxations, in our DFT code, 5 runs (81 atoms): 152 to 257 s each on 16 vCPUs (AMD EPYC).", "HSE06 single point, in our DFT code (81 atoms): 32 s on 16 vCPUs (AMD EPYC).", "r²SCAN single points that test a closed shell against spin-polarised states, in our DFT code, 3 runs (81 to 321 atoms): 35 to 177 s each on 16 vCPUs (AMD EPYC)."]}